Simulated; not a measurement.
{"formula": "KCrV2O7", "space_group": "P2/c", "property": "effective masses", "method": {"name": "r²SCAN+U without spin–orbit coupling or phonons, as the bare bands' conductivity masses, averaged over each edge's carriers at 300 K", "program": "The DFT code and BoltzTraP2 26.3.1"}, "notes": ["A carrier's mass is the harmonic mean over directions.", "The distance to the next band is the least at one k-point, among the states within 0.1 eV of the edge.", "A density-of-states mass is that of one band with both spins which would hold as many carriers.", "The moments are held in their order, which a real crystal may have lost at 300 K. Another order, even of nearly the same energy, can halve or double a heavy mass.", "Values are capped at 50 mₑ. A heavier mass is only rough, and the interpolation's noise can make it far too light.", "These masses can depend strongly on the U, and with the same U two codes differed by a quarter in one of our tests. Real carriers in such a crystal may hop as small polarons, which are left out.", "Coordinates of k are in the reciprocal axes of the conventional cell.", "The remaining notes are on the crystal's structure and ground state.", "In our tests on oxides, the gap in r²SCAN with a U missed measured ones by 0.5 eV on average, and was about as often too wide as too narrow.", "r²SCAN+U can choose the wrong magnetic order, or give one to a crystal that really has none."], "caution": "Some of these results are doubtful; see the notes after them.", "structure": {"cell": {"a": 8.107, "b": 4.846, "c": 6.859, "beta": 101.44}, "sites": [["K", "2e", 0, 0.3966, 0.25], ["Cr", "2b", 0.5, 0.5, 0], ["V", "4g", 0.3237, 0.0023, 0.1225], ["O", "2f", 0.5, 0.7138, 0.25], ["O", "4g", 0.1424, 0.1302, 0.6195], ["O", "4g", 0.2875, 0.3223, 0.0193], ["O", "4g", 0.3842, 0.1594, 0.3869]], "relaxed_in": "r²SCAN+U (U = 1 eV on Cr and 1 eV on V)", "starting_structure": "a calculated one from the Materials Project"}, "values": {"electron_mass_mₑ": 7.0, "electron_masses_by_direction_mₑ": {"along b": 4.4, "along c": 5.1, "normal to the bc plane": "over 50"}, "electron_density_of_states_mass_mₑ": 6.5, "effective_density_of_conduction_states_at_300_K_per_cm3": 4.1e+20, "conduction_bottom_at": "zone-boundary point k = (0, 0.5, 0)", "distance_to_the_next_conduction_band_of_its_spin_eV": 0.04, "distance_to_the_conduction_bottom_of_the_other_spin_eV": 0.03, "hole_mass_mₑ": 12, "hole_masses_by_direction_mₑ": {"along c": 6.8, "along b": 9.1, "normal to the bc plane": "over 50"}, "hole_density_of_states_mass_mₑ": 14, "effective_density_of_valence_states_at_300_K_per_cm3": 1.4e+21, "valence_top_at": "near k = (0, 0.17, 0)", "distance_to_the_next_valence_band_of_its_spin_eV": 0.0, "distance_to_the_valence_top_of_the_other_spin_eV": 1.1}, "ground_state": {"method": "r²SCAN+U", "program": "dft", "energy_above_hull_meV_per_atom": 2, "magnetic_order": "ferromagnetic", "kind_of_order_is_decided_in_this_method": false}, "notes_on_the_results": {"notes": ["Electrons, whose edge lies at the zone-boundary point k = (0, 0.5, 0): 4.40 mₑ along b, 5.07 along c and 830 normal to the bc plane, with a harmonic mean of 7.05. Their density-of-states mass, that of one band with both spins which would hold as many carriers as all their valleys do, is 6.46 mₑ. At the edge's own wavevector, the next band of its spin lies 0.47 eV higher. Among the states within 0.1 eV of the edge, that vertical distance falls to about 0.04 eV. The other spin's edge lies about 0.03 eV higher.", "Holes, whose edge lies at a point near k = (0, 0.17, 0): 6.80 mₑ along c, 9.06 along b and 540 normal to the bc plane, with a harmonic mean of 11.6. Their density-of-states mass, that of one band with both spins which would hold as many carriers as all their valleys do, is 14.4 mₑ. At the edge's own wavevector, the next band of its spin lies 0.25 eV lower. Among the states within 0.1 eV of the edge, that vertical distance falls to zero. The other spin's edge lies about 1.10 eV lower.", "HSE06 puts the valence top at zone-boundary point k = (0.5, 0.5, −0.5), so the holes' masses may differ from these.", "The gap of these bands, 1.86 eV, is well under HSE06's, 3.10, but HSE06 can overstate the gaps of such compounds, so either may be the nearer.", "The remaining notes are on the crystal's structure and ground state.", "The magnetic order is undecided, since the lowest states are too close to rank with confidence."], "on_the_method": {"known_error": "We have no test on magnets or on bands as narrow as its electrons' and holes', whose masses depend strongly on the functional and the U, and whose real carriers often hop as small polarons."}}, "run_times": {"this_property": ["r²SCAN+U single point with band energies, 7 runs (22 atoms, 192 k-points, spin-polarised): from 17 s (bands at 20 k-points) to 70 s (bands at 320 k-points) on 16 vCPUs (AMD EPYC), summing to 5.2 min.", "BoltzTraP2, band interpolation and Boltzmann transport (22 atoms, 12 bands, 594 irreducible k-points): 26 s on 4 vCPUs (AMD EPYC).", "Together these used 85 vCPU-minutes."]}}